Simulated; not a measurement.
{"formula": "NaCuInCl6", "space_group": "C2", "property": "magnetic ground state among collinear orders", "method": {"name": "r²SCAN+rVV10", "program": "dft", "known_error": "On insulators without a U in our tests, it told rightly whether a magnet has a net moment or is an antiferromagnet in 124 of 135, missed measured ordered moments by 0.4 μB on average, and gave an order to 9 of 22 that really have none. Its competing phases and elements may have used any of our builds. Put on one zero, their energies agreed within 0.13 meV per atom in nine of ten, but about one magnetic run in fifty ended in another state."}, "notes": ["The moments are spins alone, and a site's is that within a sphere whose radius is about 0.4 of its atom's shortest bond.", "A label such as Cl2 counts that element's sites, in the structure's order.", "Without a U, the gap in r²SCAN+rVV10 of a compound with moments on an open d shell can be several times too narrow."], "caution": "Some of these results are doubtful; see the notes after them.", "values": {"magnetic_order": "antiferromagnetic", "kind_of_order_is_decided_in_this_method": false, "net_moment_μB_per_formula_unit": 0.0, "site_moments_μB": {"Cu": [0.6, -0.6], "Cl2": [0.08, -0.08], "Cl1": [0.08, -0.08]}, "list_of_orders_from_another_structure_or_filling": [{"order": "spins opposed in all of the Cu–Cu pairs at 6.01 Å and 2/3 at 6.34 Å", "energy_meV_per_magnetic_atom": -18.4}, {"order": "the ground state's order (spins opposed in none of the Cu–Cu pairs at 6.01 Å and 2/3 at 6.34 Å)", "energy_meV_per_magnetic_atom": -1.8}, {"order": "parallel spins", "energy_meV_per_magnetic_atom": 0}, {"order": "spins opposed in all of the Cu–Cu pairs at 6.01 Å and none at 6.34 Å", "energy_meV_per_magnetic_atom": 18.6}]}, "structure": {"cell": {"a": 6.59, "b": 10.591, "c": 6.075, "beta": 93.54}, "sites": [["Na", "2a", 0, 0, 0], ["Cu", "2b", 0, 0.3263, 0.5], ["In", "2b", 0, 0.6696, 0.5], ["Cl", "4c", 0.134, 0.4837, 0.732], ["Cl", "4c", 0.172, 0.1741, 0.7127], ["Cl", "4c", 0.1772, 0.8174, 0.7548]], "relaxed_in": "r²SCAN+rVV10", "starting_structure": "a calculated one from the Alexandria database"}, "ground_state": {"method": "r²SCAN+rVV10", "program": "dft", "energy_above_hull_meV_per_atom": 19}, "notes_on_the_results": {"notes": ["By their coarse meshes of k-points, the list's energies can be several meV off.", "The runs in the list of orders had another structure, spin state or filling of the orbitals than the ground state, so their energies don't measure the coupling of its spins.", "The crystal's relaxation began in space group P312 with 9 atoms in the primitive cell, and didn't keep that symmetry.", "The magnetic order is undecided, since the lowest states are too close to rank with confidence. One of them has a net moment of 1.0 μB per formula unit, and the values are for another. Spins are parallel out to 6.07 Å, and opposed in all of the Cu–Cu pairs at 6.24 Å and in none at 6.59 Å. The spins form alternating (010) layers, 5.3 Å apart. With its spins parallel, the net moment is 1.00 μB per formula unit, which counts the spin outside the spheres too.", "This is the lowest state found from seven collinear starts. The list's distances and energies, per Cu, are from rougher runs with fewer k-points, on the structure to which parallel spins first relaxed. With the two compared states relaxed and with the full k-points, this state lies 0.6 meV per Cu below parallel spins. The order that is lowest in the list was relaxed too, and ended clearly higher. The gap depends on the order: in r²SCAN+rVV10 and on the same k-points, another state, with a net moment of 1.0 μB per formula unit, has a gap that is 0.07 eV narrower. The list leaves out the state without moments, which lies at +219. In the list, the states at −1.8, 0 and +18.6 are metals.", "Parallel spins gain 200 meV per Cu on leaving the crystal's symmetry, under which the electrons share a degenerate level's orbitals equally. That comes from filling some of those orbitals rather than others, together with the distortion, and mostly from the filling if the atoms hardly move. The comparison of the orders allows for it."]}}